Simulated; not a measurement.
{"molecule": "SnF4(PH3)", "what": "The cross section and rate for the ionisation of tetrafluoro(phosphine)tin by electrons, with its polarisability, in the gas", "formula": "H3F4PSn", "ligands": {"PH3": "phosphine"}, "about": "Each species is calculated as one molecule in vacuum, in its lowest form found. Molecules are chosen to fill series, and some have never been made.", "series": ["The ions of MF4(PH3), in the gas", "The ions of SnF4L (L neutral), in the gas"], "method": {"structure": "The lowest form found of the neutral, a singlet, from starts that the learned potential OrbMol-v2 proposed. It was relaxed in ωB97X-D3(BJ), in PySCF.", "cross_section": "The binary-encounter-Bethe (BEB) model of Kim and Rudd (Phys. Rev. A 50, 3954), a formula with no fitted constant, on the binding and kinetic energies of Hartree–Fock orbitals from PySCF 2.15.1. Those are in def2-TZVP. The level with the largest share (92%) of the orbital that ωB97X-D3(BJ)'s ion lacks is moved to ωB97M-V's vertical ionisation energy, as is any that lies above that, and the others keep Hartree–Fock's energies, which are often too deep. The rates depend strongly on those levels, so they're rougher than the peak. It's the total over all the ions that a collision gives, but leaves out excitation followed by autoionisation. Orbitals of like energies are listed together. Atoms beyond Ne have that basis uncontracted, and SBKJC core potentials, after Huo and Kim (Chem. Phys. Lett. 319, 576). Ionisation from those cores is left out.", "on_G₀W₀'s_levels": "The same sum, on ωB97X-D3(BJ)'s orbitals in that basis, with their binding energies from PySCF's G₀W₀ (density-fitted, by analytic continuation), and with no level moved. Each estimates a band of the photoelectron spectrum, without spin–orbit coupling, though beyond about 20 eV a real band often breaks up into satellites. Levels that DFT puts deeper than 40 eV only keep DFT's energies, and are marked so. A level's make-up is Löwdin's, in the free atoms' orbitals.", "dipole_and_polarisability": "ωB97M-V without its VV10 term, in PySCF, with all electrons in x2c-TZVPPall and diffuse functions. The polarisability is the electronic part alone, from the dipole in small static fields."}, "checks_against_measurements": ["On 13 measured peak cross sections of main-group molecules (etchants, CO2 and halides of Si, Ga, Ge and Sn), BEB on Hartree–Fock's levels is off by a mean of 1.54 Å² (20.6%), and it misses the limits that were set beforehand (20% in values, 50% in their differences, and 85% of those with the right sign). Its mean signed error is -9.8%, and its largest is 3.71 Å². Its differences between related molecules are 38% off, and 10 of the 11 that are clearly not zero have the right sign. On those 13, BEB on G₀W₀'s levels is off by 22.7%, and misses the limits too. On 7 more (alcohols, oxides of nitrogen and C2H2), which are too few to judge, the two are off by 12.5% and 20.6%, or 16.1% and 19.5% with a rough value for SiMe4.", "The rates, and the cross sections away from the peak, aren't checked.", "On 240 measured photoelectron bands up to 20 eV, of 50 small closed-shell molecules with no metal (matched in order), G₀W₀ is off by a mean of 0.24 eV (1.6%) and at most 1.0 eV, which passes the limit of 3% that was set beforehand. On 58 measured first bands of closed shells, many with heavy atoms, G₀W₀ is off by a mean of 0.15 eV (1.3%) and at most 0.5 eV, which passes the limit of 3% that was set beforehand. Radicals' aren't checked.", "On 16 measured polarisabilities (of hydrides, halides, three metallocenes and OsO4), ωB97M-V is off by a mean of 0.31 Å³ (3.6%), which passes the limit of 6% that was set beforehand, as do its trends. It had no case like this one, so this counts as unchecked."], "vertical_ionisation_energy_eV": {"ωB97M-V": 11.98, "PBE0-D3(BJ)": 11.74, "r²SCAN-D4": 11.46, "B2GP-PLYP-D3(BJ)": 11.95, "CCSD(T)": 12.11}, "Hartree–Fock_orbitals_[binding_eV,kinetic_eV,electrons]": [[13.0, 32.4, 2, "moved to the ionisation energy"], [16.4, 80.4, 6], [16.6, 34.8, 4], [17.0, 82.7, 6], [17.4, 69.9, 4], [18.1, 71.7, 6], [20.5, 58.6, 2], [25.7, 10.6, 2], [41.7, 105.2, 6], [42.3, 100.8, 2], [714.7, 1013.4, 8]], "BEB_cross_section_Å²": {"12 eV": 0.00184, "15 eV": 0.261, "20 eV": 1.55, "30 eV": 4.9, "50 eV": 8.36, "70 eV": 9.67, "100 eV": 10.1, "200 eV": 8.91, "500 eV": 5.7, "1000 eV": 3.58}, "its_peak": {"eV": 100, "Å²": 10.1}, "BEB_rate_coefficient_for_Maxwellian_electrons_m³_per_s": {"kT = 2 eV": {"value": 4.4e-17, "with_the_methods'_highest_and_lowest_ionisation_energies": [4.2e-17, 5.6e-17]}, "kT = 3 eV": {"value": 5.9e-16, "with_the_methods'_highest_and_lowest_ionisation_energies": [5.7e-16, 6.7e-16]}, "kT = 5 eV": {"value": 6.1e-15, "with_the_methods'_highest_and_lowest_ionisation_energies": [6e-15, 6.5e-15]}, "kT = 10 eV": {"value": 4.6e-14, "with_the_methods'_highest_and_lowest_ionisation_energies": [4.6e-14, 4.7e-14]}}, "on_G₀W₀'s_levels": {"G₀W₀_levels_[binding_eV,kinetic_eV,electrons,make-up]": [[12.4, 43.7, 2, "49% P 3p, 34% F 2p"], [14.3, 85.7, 6, "99% F 2p"], [14.8, 81.9, 10, "97% F 2p"], [16.0, 63.4, 6, "73% F 2p"], [16.2, 29.1, 4, "37% H 1s, 37% P 3p"], [18.6, 55.0, 2, "61% F 2p, 23% Sn 5s"], [23.3, 10.6, 2, "58% P 3s, 35% H 1s"], [35.6, 106.2, 6, "92% F 2s"], [36.2, 99.8, 2, "88% F 2s"], [673.0, 1012.9, 8, "100% F 1s", "DFT's"]], "BEB_cross_section_Å²": {"15 eV": 0.266, "20 eV": 2.45, "30 eV": 6.34, "50 eV": 10.2, "70 eV": 11.5, "100 eV": 11.9, "200 eV": 10.3, "500 eV": 6.53, "1000 eV": 4.08}, "its_peak": {"eV": 96, "Å²": 11.9}, "BEB_rate_coefficient_for_Maxwellian_electrons_m³_per_s": {"kT = 2 eV": 5.9e-17, "kT = 3 eV": 8.4e-16, "kT = 5 eV": 8.4e-15, "kT = 10 eV": 6e-14}, "agreement": "Its first level, at 12.36 eV, is 3% above ωB97M-V's vertical ionisation energy. Its peak is 18% above that on Hartree–Fock's levels, and its rate at kT = 3 eV is 43% above theirs."}, "in_ωB97M-V": {"dipole_moment_D": 6.41, "mean_polarisability_Å³": 9.32}, "atoms_in_ωB97X-D3(BJ)_Å": "Sn 0.000 0.000 0.000; F -0.676 -0.125 -1.764; F 1.492 -1.180 -0.181; F -1.535 -0.632 0.947; F 0.365 1.875 0.044; P 0.946 0.150 2.477; H 2.261 0.612 2.627; H 0.991 -1.050 3.201; H 0.257 0.984 3.370", "run_times": ["ωB97X-D3(BJ) relaxations of a neutral species, with its vibrations, and its single points in four functionals and with spin–orbit coupling, and its ions at that structure, its Hartree–Fock orbitals and its dipole in small fields, in PySCF (9 atoms): 438 s on 8 vCPUs (AMD EPYC).", "ωB97X-D3(BJ) single points of a neutral and its cation, with the neutral's Hartree–Fock orbitals and G0W0 levels, in PySCF (9 atoms): 93 s on 4 vCPUs (Intel Xeon)."]}